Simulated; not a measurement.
{"formula": "La6Pt5Cu", "space_group": "P-1", "property": "electric field gradients and quadrupole couplings", "method": {"name": "r²SCAN", "program": "dft", "known_error": "These runs use's own PAW data, which differ from the ground state's."}, "notes": ["The gradients are for atoms at rest. Vzz is the tensor's principal value of largest size. A coupling is the size of eQVzz/h, for the isotope's tabulated quadrupole moment Q (Stone, IAEA, INDC(NDS)-0833, 2021). A site's number counts its element's sites in the structure's order.", "Spin–orbit coupling is left out, which can move the gradients at and beside Pt. In our tests it moved some heavy elements' by next to nothing, and Bi's in Bi₂Se₃ by over half.", "At La1, La2, La3 and Cu, a coarser mesh of k-points may change the gradient by up to a quarter, or by 0.04 × 10²¹ V/m² where it is small."], "caution": "Some of these results are doubtful; see the notes after them.", "structure": {"cell": {"a": 5.595, "b": 7.886, "c": 7.939, "alpha": 101.29, "beta": 105.55, "gamma": 110.43}, "sites": [["La", "2i", 0.095, 0.775, 0.2815], ["La", "2i", 0.3015, 0.9449, 0.7661], ["La", "2i", 0.3829, 0.4172, 0.2319], ["Pt", "1a", 0, 0, 0], ["Pt", "2i", 0.2149, 0.636, 0.9361], ["Pt", "2i", 0.3005, 0.1904, 0.5042], ["Cu", "1g", 0, 0.5, 0.5]], "relaxed_in": "r²SCAN", "starting_structure": "a calculated one from the Alexandria database"}, "values": {"sites": {"La1": {"Vzz_1e21_V_per_m2": 7.12, "asymmetry": 0.53, "isotope": "139La", "quadrupole_coupling_size_MHz": 35.4, "highest_NQR_line_MHz": 7.38}, "La2": {"Vzz_1e21_V_per_m2": -7.37, "asymmetry": 0.66, "isotope": "139La", "quadrupole_coupling_size_MHz": 36.7, "highest_NQR_line_MHz": 7.51}, "La3": {"Vzz_1e21_V_per_m2": -2.6, "asymmetry": 0.61, "isotope": "139La", "quadrupole_coupling_size_MHz": 13.0, "highest_NQR_line_MHz": 2.67}, "Pt1": {"Vzz_1e21_V_per_m2": -24.0, "asymmetry": 0.97}, "Pt2": {"Vzz_1e21_V_per_m2": 10.5, "asymmetry": 0.71, "Vzz_axis": "at 53° to its shortest bond (to La)"}, "Pt3": {"Vzz_1e21_V_per_m2": -19.8, "asymmetry": 0.57, "Vzz_axis": "at 86° to its shortest bond (to La)"}, "Cu": {"Vzz_1e21_V_per_m2": 3.96, "asymmetry": 0.57, "isotope": "63Cu", "quadrupole_coupling_size_MHz": 21.1, "highest_NQR_line_MHz": 11.1}}}, "ground_state": {"method": "r²SCAN", "program": "dft", "energy_above_hull_meV_per_atom": 104, "magnetic_order": "none"}, "notes_on_the_results": {"notes": ["By Löwdin's projections in the DFT code, Pt1's d orbitals hold 8.99 electrons, and dxy + dx²−y² − (dxz + dyz)/2 − dz² is −0.05, with z along the axis of Vzz; Pt2's d orbitals hold 9.01 electrons, and dxy + dx²−y² − (dxz + dyz)/2 − dz² is +0.01, with z along the axis of Vzz; Pt3's d orbitals hold 9.01 electrons, and dxy + dx²−y² − (dxz + dyz)/2 − dz² is −0.02, with z along the axis of Vzz. These counts move charge from anions to cations, so they compare only between sites with like neighbours, and to about 0.03 electron. A positive imbalance makes Vzz more positive, but uneven p orbitals, which aren't counted, often outweigh it.", "The gradient at Pt1, Pt2 and Pt3 is what is left of large parts that cancel.", "We haven't compared a gradient at Pt1, Pt2 and Pt3 with measurement, so the known error doesn't cover it.", "Where the asymmetry is near 1, Vzz's sign and axis say little."]}, "run_times": {"this_property": ["r²SCAN single point with electric field gradients (12 atoms, 720 k-points): 2.7 min on 16 vCPUs (Intel Xeon).", "r²SCAN single point with electric field gradients on a coarser k-mesh as a check (12 atoms, 324 k-points): 2.4 min on 4 vCPUs (Intel Xeon).", "r²SCAN single point (12 atoms, 324 k-points): 96 s on 16 vCPUs (Intel Xeon).", "Together these used 78 vCPU-minutes."]}}